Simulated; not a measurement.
{"capacitor": "A film of polar (Pca2₁) Hf₀.₅Zr₀.₅O₂ (001), 8 cation planes thick, at the polar bulk's lattice, between O-ended RuO₂(100) electrodes, with 1/2 N added for each outermost cation at the top face", "model": "It's a periodic stack at 0 K, which starts as one domain with abrupt, coherent interfaces, though the search may move their outermost anions. One slab of the electrode joins the film's top to the next image's bottom, which shorts the capacitor. The cell's area is 79.2 Å², each plane has 6 of the film's cations, and the electrodes are strained onto it. The alloy is one ordered arrangement, with the same composition in every layer, so its gap can differ from a random alloy's. Unless a change is named, the film starts stoichiometric, with each face ending in half of a plane of O, one for each outermost cation. Polarisation is counted from the cubic fluorite's, with every O kept between its two planes of cations.", "method": "Plane-wave PAW DFT in VASP 6.6.1 at 520 eV, with 2 irreducible k-points, Gaussian smearing of 0.15 eV and no spin. For each face the learned potential PET-MAD proposed structures, from a basin-hopping search of the registry and the outermost atoms' places, at one orientation of the electrode. Where it found several low ones, they were ranked by three DFT steps each, in a film of 6 cation planes whose middle was held as in the bulk. The whole stack's atoms and its third cell vector were then relaxed in r²SCAN+rVV10, with PET-MAD proposing the steps. Every other method is a single point on that structure. A barrier is the distance from the Fermi level to the film's band edge, extrapolated to its outermost cations along the straight line of the electrostatic potential at its middle's atoms, whose slope is the field. In a polar (001) fluorite that line is fitted with a tail from each face, which falls to 31% a plane, so its field is the one that the middle would have without the faces' distortions. r²SCAN+rVV10's edges are those of a crystal that repeats the film's middle, on a Γ-centred mesh and without spin–orbit coupling. Each other method's edges are those, moved by its difference from r²SCAN+rVV10 in the bulk. r²SCAN+rVV10, PBEsol, LDA and RPBE, whose gaps are too small, are each self-consistent in the whole stack, as is TASK, whose gap is wider. The values with HSE06's edges keep r²SCAN+rVV10's potential and Fermi level in the stack. The polarisation is the Berry phase of the crystal that repeats the middle, and the displacement field adds the electrons' response to the film's field, by PBEsol's optical permittivity. A layer's offset is null where it lacks a fifth or more of the bulk's anions. A contact is a pair within 1.2 times the sum of its covalent radii, and isn't a bond where anions lie between two metals.", "known_errors": "These ideal interfaces miss our marks against measured ones, which are rough, oxidised and full of defects. Our 52 barriers with HSE06's edges are a mean of 0.6 eV (28%) off, counting three that we couldn't calculate as wholly wrong, and their changes between electrodes 0.47 eV (94%), with 71% of signs right. In GaN the Fermi level always came out too near the valence band, by up to 1.2 eV. In our own tests, HSE06 in the whole stack differed from its edges alone by a mean of 0.15 eV, and by up to 0.7 (25%). An electrode twice as thick moved two stacks' barriers by up to 0.07 eV (3%), and Quantum ESPRESSO matched VASP's PBEsol barriers to a mean of 0.01 eV (under 1%). The barriers' changes on switching also miss our mark. Eight are a mean of 0.7 eV (130%) from measured ones, which is worse than guessing no change. SrRuO₃'s screening length on BaTiO₃ is 2.1 and 3.4 times two measured ones. An electrode twice as thick moved two stacks' changes by 0.05 eV (14 and 10%). The four built-in voltages that we checked against measurements were a mean of 1.3 V (about 190%) off, and two had the wrong sign. These energies have no measured values to be checked against. Faces of nearly the same energy can have very different barriers, and the search can miss a lower one. Between HfO₂, Hf₀.₅Zr₀.₅O₂ and ZrO₂ on one electrode, beyond the usual shift between those films, 30% of the barriers differed by over 0.25 eV (14% of their mean), and the worst by 2.5 eV, which can reverse the change on switching. So such a difference may come from the face that was found, and not from the film or electrode.", "numerical_checks": {"polarised_upwards": "The relaxation took 9 DFT points, and left a largest force of 0.032 eV/Å. With the faces' tails fitted, r²SCAN+rVV10's voltage across the film, as the top's barrier less the bottom's, is -0.36 V, where a plain line gives -0.64. A single point with spin ended with moments of up to 1.42 µB, on Ru, and an energy 1.443 eV a cell lower. A finer k-mesh moves PBEsol's barriers by up to 0.004 eV (0.1% of its gap), and the voltage across the film from -0.297 to -0.291 V (by 2%). Spin moves r²SCAN+rVV10's barriers by up to 0.055 eV (1.2% of its gap), and the voltage across the film from -0.355 to -0.456 V (by 29%).", "polarised_downwards": "The relaxation took 8 DFT points, and left a largest force of 0.027 eV/Å. With the faces' tails fitted, r²SCAN+rVV10's voltage across the film, as the top's barrier less the bottom's, is 1.34 V, where a plain line gives 1.36. A single point with spin ended with moments of up to 1.23 µB, on Ru, and an energy 1.178 eV a cell lower. A finer k-mesh moves PBEsol's barriers by up to 0.004 eV (0.1% of its gap), and the voltage across the film from 1.216 to 1.213 V (by 0%). Spin moves r²SCAN+rVV10's barriers by up to 0.125 eV (2.7% of its gap), and the voltage across the film from 1.338 to 1.450 V (by 8%)."}, "doubts": ["In the capacitor that it's compared with, spin moves r²SCAN+rVV10's barriers by up to 0.140 eV (3.0% of its gap), and the voltage across the film from -1.591 to -1.704 V (by 7%).", "Some of these results are doubtful; see the notes after them."], "the_film's_bulk": {"lattice": "stress-free", "atoms_in_its_cell": 12, "that_cell's_r²SCAN+rVV10_edges_A": [5.245, 5.035, 5.057], "angles_deg": [90.0, 90.0, 90.0], "gaps_eV": {"r²SCAN+rVV10": 4.59, "PBEsol": 4.03, "LDA": 3.97, "RPBE": 4.14, "TASK": 5.33, "HSE06": 5.75}, "the_polar_phase's_r²SCAN+rVV10_polarisation_across_the_film_uC_per_cm2": 54.7, "its_PBEsol_optical_permittivity": 5.22}, "the_electrodes": {"crystal": "rutile RuO₂", "face": "O-ended RuO₂(100)", "r²SCAN+rVV10_bulk_a_b_c_A": [4.474, 4.474, 3.113], "principal_strains_to_fit_the_film_percent": [-1.3, -4.0], "atomic_planes": 15, "atoms_in_its_first_plane": {"O": 6}}, "on_switching": {"about": "Each polarity has its own lowest interfaces, so these include any change in their bonding or registry, which a real electrode may not follow. The effective screening length is ε₀ times the barrier's change over the displacement field's, and is negative where that bonding outweighs the imperfect screening.", "the_bottom_electrode": {"electron_barrier_with_the_polarisation_pointing_away_less_towards_it_eV": {"r²SCAN+rVV10": 1.65, "PBEsol": 1.49, "LDA": 1.5, "RPBE": 1.5, "TASK": 1.8, "the_methods_agree_in_sign": "yes", "PBEsol_on_a_finer_k-mesh": 1.48, "r²SCAN+rVV10_with_spin": 1.82}, "r²SCAN+rVV10_effective_screening_length_A": 0.168}, "the_top_electrode": {"electron_barrier_with_the_polarisation_pointing_away_less_towards_it_eV": {"r²SCAN+rVV10": 0.05, "PBEsol": 0.02, "LDA": 0.03, "RPBE": 0.01, "TASK": 0.05, "the_methods_agree_in_sign": "too close to tell", "PBEsol_on_a_finer_k-mesh": 0.02, "r²SCAN+rVV10_with_spin": 0.09}, "r²SCAN+rVV10_effective_screening_length_A": 0.005}, "built-in_voltage_as_the_top's_electron_barrier_less_the_bottom's_interpolated_to_no_displacement_field_V": {"r²SCAN+rVV10": 0.65, "PBEsol": 0.6, "LDA": 0.6, "RPBE": 0.61, "TASK": 0.71, "the_methods_agree_in_sign": "yes"}, "mean_of_the_two_electron_barriers_upwards_less_downwards_eV": {"r²SCAN+rVV10": 0.8, "PBEsol": 0.73, "LDA": 0.73, "RPBE": 0.75, "TASK": 0.88, "the_methods_agree_in_sign": "yes"}, "energy_polarised_upwards_less_downwards_J_per_m2": {"r²SCAN+rVV10": -0.59, "PBEsol": -0.55, "LDA": -0.58, "RPBE": -0.41, "the_methods_agree_in_sign": "yes", "PBEsol_on_a_finer_k-mesh": -0.55, "r²SCAN+rVV10_with_spin": -0.64}, "r²SCAN+rVV10_voltage_on_the_top_electrode_that_would_make_both_equally_stable_to_first_order_V": 0.68}, "what_the_change_does": {"about": "These are against the same capacitor with no change. The changed face was searched afresh, so they include any change in its reconstruction or registry, which can outweigh a small change's own effect. The N comes from N₂ at 0 K, with no zero-point energy or correction of the molecule's binding.", "without_the_change": "It stays polar, with 64% of the bulk's polarisation across its middle, though at a face it became distorted.", "polarised_upwards": {"outcome": "It stays polar, with 96% of the bulk's polarisation across its middle.", "shift_of_the_top's_electron_barrier_eV": {"r²SCAN+rVV10": 1.21, "PBEsol": 1.12, "LDA": 1.12, "RPBE": 1.14, "TASK": 1.33, "the_methods_agree_in_sign": "yes"}, "energy_of_the_change_eV_for_each_atom_added": {"r²SCAN+rVV10": 1.29, "PBEsol": 1.24, "LDA": 0.92, "RPBE": 2.0, "the_methods_agree_in_sign": "yes", "PBEsol_on_a_finer_k-mesh": 1.24, "r²SCAN+rVV10_with_spin": 1.33}}, "polarised_downwards": {"outcome": "It stays polar, with 71% of the bulk's polarisation across its middle.", "shift_of_the_top's_electron_barrier_eV": {"r²SCAN+rVV10": -0.33, "PBEsol": -0.29, "LDA": -0.28, "RPBE": -0.3, "TASK": -0.36, "the_methods_agree_in_sign": "yes"}, "energy_of_the_change_eV_for_each_atom_added": {"r²SCAN+rVV10": 2.26, "PBEsol": 2.15, "LDA": 1.87, "RPBE": 2.68, "the_methods_agree_in_sign": "yes", "PBEsol_on_a_finer_k-mesh": 2.14, "r²SCAN+rVV10_with_spin": 2.39}}}, "polarised_upwards": {"outcome": "It stays polar, with 96% of the bulk's polarisation across its middle.", "between_the_outermost_cation_planes_A": 17.54, "barriers_at_the_bottom_and_top_eV": {"HSE06's edges on r²SCAN+rVV10's line-up": {"for_electrons": [4.13, 3.78], "for_holes": [1.69, 2.05]}, "r²SCAN+rVV10": {"for_electrons": [3.71, 3.36], "for_holes": [0.96, 1.31]}, "PBEsol": {"for_electrons": [3.21, 2.91], "for_holes": [0.89, 1.19]}, "LDA": {"for_electrons": [3.16, 2.85], "for_holes": [0.89, 1.19]}, "RPBE": {"for_electrons": [3.32, 3.03], "for_holes": [0.89, 1.18]}, "TASK": {"for_electrons": [4.29, 3.9], "for_holes": [1.11, 1.5]}, "PBEsol_on_a_finer_k-mesh": {"for_electrons": [3.2, 2.91], "for_holes": [0.9, 1.19]}, "r²SCAN+rVV10_with_spin": {"for_electrons": [3.76, 3.3], "for_holes": [0.91, 1.37]}}, "upward_field_in_the_film_MV_per_cm": {"r²SCAN+rVV10": -2.0, "PBEsol": -1.7, "LDA": -1.7, "RPBE": -1.7, "TASK": -2.2}, "r²SCAN+rVV10_in_the_middle": {"upward_polarisation_of_its_structure_at_no_field_uC_per_cm2": 52.6, "upward_displacement_field_uC_per_cm2": 51.7, "strain_across_the_film_percent": -0.5}, "r²SCAN+rVV10_cation_planes_from_the_bottom": {"height_A": [0.0, 2.53, 5.07, 7.6, 10.12, 12.62, 15.08, 17.54], "cations'_offset_above_their_layer's_anions_A": [null, 0.26, 0.28, 0.28, 0.29, 0.29, 0.26, null], "that_offset_in_the_bulk_A": [0.29, 0.29, 0.29, 0.29, 0.29, 0.29, 0.29, 0.29], "states_at_the_Fermi_level_per_eV_and_cation": [0.052, 0.0033, 0.00044, 3.3e-05, 1.8e-05, 0.00016, 0.0021, 0.036], "nearest_phase_of_each_pair_of_neighbouring_layers": ["polar upwards", "polar upwards", "polar upwards", "polar upwards", "polar upwards", "polar upwards", "polar upwards, but distorted"], "cations'_mean_Bader_charge_e": [2.66, 2.67, 2.67, 2.67, 2.67, 2.67, 2.66, 2.63]}, "r²SCAN+rVV10_interfaces": {"bottom": {"outermost_cations_to_the_electrode's_first_plane_A": 1.72, "that_plane's_buckling_A": 0.35, "outermost_non-metals'_heights_beyond_those_cations_A": {"O": [1.15, 1.19, 1.26, 1.31, 1.42, 1.57]}, "contacts_from_the_film_to_the_electrode": [{"pair": "O–Ru", "per_nm2": 7.6, "shortest_and_mean_A": [1.78, 1.89]}, {"pair": "Hf–O", "per_nm2": 6.3, "shortest_and_mean_A": [2.15, 2.37]}, {"pair": "Zr–O", "per_nm2": 5.0, "shortest_and_mean_A": [2.18, 2.34]}, {"pair": "Zr–Ru", "per_nm2": 7.6, "shortest_and_mean_A": [2.96, 3.38]}, {"pair": "Hf–Ru", "per_nm2": 6.3, "shortest_and_mean_A": [3.08, 3.24]}], "Bader_charge_of_the_electrode's_nearer_half_e_per_nm2": -0.52, "outermost_non-metals'_mean_Bader_charges_e": {"O": -1.01}, "search": "PET-MAD relaxed 192 structures, and DFT tried 4. In J/m² over the chosen one they had 0.00, 0.00, 0.01, 0.05 in r²SCAN+rVV10, roughly, and 0.00, 0.00, 0.00, 0.14 on PET-MAD."}, "top": {"outermost_cations_to_the_electrode's_first_plane_A": 1.66, "that_plane's_buckling_A": 0.46, "outermost_non-metals'_heights_beyond_those_cations_A": {"N": [0.71, 1.52, 1.56], "O": [-0.72, -0.69, 0.95, 1.08, 1.19, 1.26]}, "contacts_from_the_film_to_the_electrode": [{"pair": "N–Ru", "per_nm2": 2.5, "shortest_and_mean_A": [1.64, 1.73]}, {"pair": "O–Ru", "per_nm2": 5.0, "shortest_and_mean_A": [1.88, 2.0]}, {"pair": "Zr–O", "per_nm2": 6.3, "shortest_and_mean_A": [2.09, 2.21]}, {"pair": "Hf–O", "per_nm2": 3.8, "shortest_and_mean_A": [2.1, 2.17]}, {"pair": "Zr–Ru", "per_nm2": 7.6, "shortest_and_mean_A": [2.99, 3.29]}, {"pair": "Hf–Ru", "per_nm2": 7.6, "shortest_and_mean_A": [3.06, 3.41]}], "bonds_between_non-metals": [{"pair": "N–N", "per_nm2": 1.3, "shortest_and_mean_A": [1.13, 1.13]}], "the_film_is_reconstructed_here": "Its atoms under the outermost cations lie up to 1.2 Å from the bulk's sites.", "Bader_charge_of_the_electrode's_nearer_half_e_per_nm2": -1.69, "outermost_non-metals'_mean_Bader_charges_e": {"N": -0.39, "O": -1.18}, "search": "PET-MAD relaxed 192 structures, and DFT tried 4. In J/m² over the chosen one they had 0.00, 0.13, 0.13, 0.16 in r²SCAN+rVV10, roughly, and 0.00, 0.13, 0.16, 0.20 on PET-MAD."}}, "r²SCAN+rVV10_structure": {"formula": "O156Hf24Zr24N3Ru30", "cell_A": [[5.245, 0.0, 0.0], [0.005, 15.105, 0.0], [-1.275, 6.147, 32.228]], "only_these_atoms_are_printed": "those from 0.7 Å inside the outermost cations' planes to 3.7 Å outside", "atoms_x_y_z_A": "O 4.14 12.59 -3.64; O 0.93 2.32 -3.62; O 0.68 9.98 -3.58; O 2.52 7.46 -3.49; O 4.43 4.88 -3.49; Ru 2.54 13.42 -2.77; Ru 1.15 0.51 -2.74; Ru 4.33 10.87 -2.72; Ru 0.88 8.25 -2.67; Ru 4.67 3.09 -2.66; Ru 2.83 5.69 -2.63; O 2.70 11.68 -1.90; O 4.88 1.25 -1.83; O 4.47 9.10 -1.75; O 0.95 13.99 -1.66; O 1.29 6.49 -1.64; O 2.30 1.31 -1.57; O 3.23 3.98 -1.54; O 0.12 11.50 -1.42; O 3.93 6.52 -1.31; O 0.60 3.70 -1.26; O 3.54 14.02 -1.19; O 1.70 9.11 -1.15; Hf 4.98 5.13 -0.05; Hf 4.97 15.06 -0.04; Zr 2.34 2.67 -0.04; Zr 2.45 7.50 0.01; Hf 0.06 9.92 0.05; Zr 2.58 12.62 0.08; O 1.92 12.16 16.85; Hf 4.98 7.56 17.35; Hf 0.01 2.07 17.39; Zr 2.52 10.41 17.47; Hf 0.02 12.69 17.50; Zr 2.66 5.11 17.71; Zr 2.65 14.75 17.80; N 1.90 7.77 18.25; O 1.77 1.37 18.49; O 4.17 6.13 18.62; O 0.74 11.05 18.73; O 3.91 13.49 18.80; O 4.39 0.88 18.89; N 2.32 8.44 19.06; N 0.13 3.43 19.09; O 1.29 13.62 19.17; O 4.89 8.50 19.23; O 2.88 3.68 19.26; O 1.39 5.88 19.30; O 3.18 11.07 19.34; Ru 1.18 4.14 20.12; Ru 3.05 1.82 20.13; Ru 4.93 14.40 20.20; Ru 1.54 11.85 20.23; Ru 3.33 9.32 20.29; Ru 5.05 6.81 20.32; O 3.29 0.04 20.99; O 5.20 12.64 21.07; O 1.57 2.50 21.17; O 1.75 10.17 21.17; O 5.06 5.09 21.19; O 3.49 7.53 21.20"}}, "polarised_downwards": {"outcome": "It stays polar, with 71% of the bulk's polarisation across its middle.", "between_the_outermost_cation_planes_A": 17.76, "barriers_at_the_bottom_and_top_eV": {"HSE06's edges on r²SCAN+rVV10's line-up": {"for_electrons": [2.49, 3.82], "for_holes": [3.26, 1.92]}, "r²SCAN+rVV10": {"for_electrons": [2.06, 3.4], "for_holes": [2.52, 1.18]}, "PBEsol": {"for_electrons": [1.72, 2.93], "for_holes": [2.3, 1.09]}, "LDA": {"for_electrons": [1.66, 2.89], "for_holes": [2.3, 1.08]}, "RPBE": {"for_electrons": [1.82, 3.04], "for_holes": [2.31, 1.09]}, "TASK": {"for_electrons": [2.49, 3.94], "for_holes": [2.83, 1.37]}, "PBEsol_on_a_finer_k-mesh": {"for_electrons": [1.72, 2.93], "for_holes": [2.3, 1.09]}, "r²SCAN+rVV10_with_spin": {"for_electrons": [1.94, 3.39], "for_holes": [2.65, 1.2]}}, "upward_field_in_the_film_MV_per_cm": {"r²SCAN+rVV10": 7.5, "PBEsol": 6.8, "LDA": 6.9, "RPBE": 6.9, "TASK": 8.2}, "r²SCAN+rVV10_in_the_middle": {"upward_polarisation_of_its_structure_at_no_field_uC_per_cm2": -38.8, "upward_displacement_field_uC_per_cm2": -35.3, "strain_across_the_film_percent": 0.4}, "r²SCAN+rVV10_cation_planes_from_the_bottom": {"height_A": [0.0, 2.46, 5.01, 7.55, 10.09, 12.63, 15.19, 17.76], "cations'_offset_above_their_layer's_anions_A": [null, -0.2, -0.21, -0.22, -0.21, -0.21, -0.18, null], "that_offset_in_the_bulk_A": [-0.29, -0.29, -0.29, -0.29, -0.29, -0.29, -0.29, -0.29], "states_at_the_Fermi_level_per_eV_and_cation": [0.05, 0.0025, 0.00016, 1.5e-05, 1.9e-05, 0.00025, 0.0027, 0.035], "nearest_phase_of_each_pair_of_neighbouring_layers": ["polar downwards, but distorted", "polar downwards", "polar downwards", "polar downwards", "polar downwards", "polar downwards", "polar downwards, but distorted"], "cations'_mean_Bader_charge_e": [2.62, 2.66, 2.67, 2.67, 2.67, 2.67, 2.68, 2.63]}, "r²SCAN+rVV10_interfaces": {"bottom": {"outermost_cations_to_the_electrode's_first_plane_A": 1.49, "that_plane's_buckling_A": 0.53, "outermost_non-metals'_heights_beyond_those_cations_A": {"O": [0.78, 0.79, 0.88, 0.97, 1.06, 1.27]}, "contacts_from_the_film_to_the_electrode": [{"pair": "O–Ru", "per_nm2": 7.6, "shortest_and_mean_A": [1.85, 2.01]}, {"pair": "Zr–O", "per_nm2": 6.3, "shortest_and_mean_A": [2.03, 2.19]}, {"pair": "Hf–O", "per_nm2": 5.0, "shortest_and_mean_A": [2.03, 2.1]}, {"pair": "Hf–Ru", "per_nm2": 6.3, "shortest_and_mean_A": [2.67, 3.22]}, {"pair": "Zr–Ru", "per_nm2": 7.6, "shortest_and_mean_A": [2.95, 3.23]}], "the_film_is_reconstructed_here": "Its atoms under the outermost cations lie up to 0.7 Å from the bulk's sites.", "Bader_charge_of_the_electrode's_nearer_half_e_per_nm2": -2.29, "outermost_non-metals'_mean_Bader_charges_e": {"O": -1.15}, "search": "PET-MAD relaxed 192 structures, and DFT tried 4. In J/m² over the chosen one they had 0.00, 0.00, 0.06, 0.03 in r²SCAN+rVV10, roughly, and 0.00, 0.00, 0.05, 0.08 on PET-MAD."}, "top": {"outermost_cations_to_the_electrode's_first_plane_A": 1.85, "that_plane's_buckling_A": 0.62, "outermost_non-metals'_heights_beyond_those_cations_A": {"N": [0.89, 1.62, 1.77], "O": [0.77, 0.78, 1.2, 1.21, 1.21, 1.43]}, "contacts_from_the_film_to_the_electrode": [{"pair": "O–O", "per_nm2": 1.3, "shortest_and_mean_A": [1.44, 1.44]}, {"pair": "N–Ru", "per_nm2": 2.5, "shortest_and_mean_A": [1.84, 1.85]}, {"pair": "O–Ru", "per_nm2": 5.0, "shortest_and_mean_A": [1.93, 1.99]}, {"pair": "Zr–O", "per_nm2": 3.8, "shortest_and_mean_A": [2.16, 2.17]}, {"pair": "Hf–O", "per_nm2": 5.0, "shortest_and_mean_A": [2.19, 2.39]}, {"pair": "Zr–Ru", "per_nm2": 6.3, "shortest_and_mean_A": [3.06, 3.35]}, {"pair": "Hf–Ru", "per_nm2": 6.3, "shortest_and_mean_A": [3.17, 3.45]}], "bonds_between_non-metals": [{"pair": "N–N", "per_nm2": 1.3, "shortest_and_mean_A": [1.13, 1.13]}, {"pair": "O–N", "per_nm2": 1.3, "shortest_and_mean_A": [1.23, 1.23]}], "the_film_is_reconstructed_here": "Its atoms under the outermost cations lie up to 0.8 Å from the bulk's sites.", "Bader_charge_of_the_electrode's_nearer_half_e_per_nm2": -0.95, "outermost_non-metals'_mean_Bader_charges_e": {"N": -0.14, "O": -0.97}, "search": "PET-MAD relaxed 192 structures, and DFT tried 4. In J/m² over the chosen one they had 0.05, 0.11, 0.11, 0.00 in r²SCAN+rVV10, roughly, and -0.05, -0.04, -0.03, 0.00 on PET-MAD."}}, "r²SCAN+rVV10_structure": {"formula": "O156Hf24Zr24N3Ru30", "cell_A": [[5.245, 0.0, 0.0], [0.005, 15.105, 0.0], [2.178, 1.161, 32.463]], "only_these_atoms_are_printed": "those from 0.7 Å inside the outermost cations' planes to 3.7 Å outside", "atoms_x_y_z_A": "O 0.53 15.06 -3.44; O 2.24 12.60 -3.44; O 4.02 2.44 -3.42; O 4.03 10.05 -3.41; O 0.49 7.53 -3.34; O 2.31 5.00 -3.29; Ru 0.64 13.32 -2.64; Ru 2.42 10.84 -2.63; Ru 4.21 0.69 -2.57; Ru 4.13 8.31 -2.52; Ru 0.69 5.77 -2.49; Ru 2.50 3.19 -2.48; O 0.81 11.51 -1.76; O 2.46 9.09 -1.65; O 2.63 1.37 -1.57; O 4.18 14.04 -1.40; O 4.32 6.53 -1.35; O 0.07 1.41 -1.27; O 1.10 4.13 -1.24; O 3.44 11.55 -1.06; O 1.65 6.67 -0.97; O 3.70 3.73 -0.88; O 1.39 13.83 -0.79; O 4.84 9.14 -0.78; Hf 5.13 12.47 -0.23; Zr 2.80 15.04 -0.10; Zr 2.72 5.24 -0.05; Hf 0.14 2.82 0.07; Zr 3.03 9.92 0.11; Hf 0.15 7.49 0.20; Hf 5.16 10.29 17.43; Zr 2.64 7.54 17.68; Zr 2.96 2.32 17.70; Hf 0.33 5.04 17.81; Hf 0.46 14.96 17.97; Zr 3.02 12.75 17.99; O 1.43 11.29 18.54; O 3.40 4.33 18.54; N 4.92 7.87 18.65; O 4.09 11.15 18.96; O 1.85 6.16 18.98; O 4.86 1.43 18.98; O 1.62 13.78 19.20; O 2.19 1.12 19.33; N 0.17 8.57 19.39; O 0.94 3.75 19.47; O 4.24 13.77 19.47; N 3.54 3.60 19.53; O 2.71 8.52 19.60; O 4.54 5.90 19.82; O 1.22 11.28 19.96; Ru 0.83 2.02 20.47; Ru 2.71 14.57 20.58; Ru 2.92 6.80 20.63; Ru 4.65 12.00 20.63; Ru 1.20 9.41 20.68; Ru 4.75 4.22 20.76; O 1.10 0.23 21.40; O 3.02 12.77 21.42"}}, "notes_on_the_results": {"doubts": ["With the film polarised upwards, spin moves r²SCAN+rVV10's barriers by up to 0.055 eV (1.2% of its gap), and the voltage across the film from -0.355 to -0.456 V (by 29%).", "With the film polarised downwards, spin moves r²SCAN+rVV10's barriers by up to 0.125 eV (2.7% of its gap), and the voltage across the film from 1.338 to 1.450 V (by 8%).", "Spin moves one of its differences of energy by 0.38 eV a cell (by 6%), as is shown beside it."]}, "run_times": ["r²SCAN+rVV10 relaxation of the film's bulk crystal in VASP (12 atoms): 974 s on 32 vCPUs (AMD EPYC).", "r²SCAN+rVV10, PBEsol, LDA, RPBE, TASK band edges of the film's bulk crystal in VASP (12 atoms): 110 s on 32 vCPUs (AMD EPYC).", "HSE06 band edges of the film's bulk crystal in VASP (12 atoms): 2,856 s on 32 vCPUs (AMD EPYC).", "r²SCAN+rVV10 Berry phases and PBEsol optical permittivity of the film's bulk crystal in VASP (12 atoms): 1,084 s on 32 vCPUs (AMD EPYC).", "r²SCAN+rVV10 relaxation of an electrode's bulk crystal in VASP (6 atoms): 665 s on 16 vCPUs (AMD EPYC).", "r²SCAN+rVV10 relaxation and single points of a molecule in VASP (2 atoms): 178 s on 16 vCPUs (AMD EPYC).", "search for an interface's structure with the learned potential PET-MAD, 4 runs (162 to 165 atoms): 824 to 1,305 s each on 32 vCPUs (AMD EPYC).", "first relaxation of a capacitor with the learned potential PET-MAD, 18 runs (198 to 237 atoms): 18 to 31 s each on 8 vCPUs (AMD EPYC, Intel Xeon).", "r²SCAN+rVV10 relaxation of a capacitor in VASP, with steps from PET-MAD, 19 runs (198 to 237 atoms): 2,034 to 11,093 s each on 32 vCPUs (AMD EPYC, Intel Xeon).", "r²SCAN+rVV10 single point of a capacitor in VASP, with Bader charges by critic2, 3 runs (234 to 237 atoms): 1,707 to 4,569 s each on 32 vCPUs (AMD EPYC).", "PBEsol, LDA, RPBE single points of a capacitor in VASP, 3 runs (234 to 237 atoms): 1,824 to 2,889 s each on 32 vCPUs (AMD EPYC, Intel Xeon).", "PBEsol single point of a capacitor in VASP, 3 runs (234 to 237 atoms): 2,729 to 4,205 s each on 32 vCPUs (AMD EPYC).", "r²SCAN+rVV10 single point of a capacitor with spin in VASP, 3 runs (234 to 237 atoms): 3,899 to 4,311 s each on 32 vCPUs (AMD EPYC, Intel Xeon).", "TASK single point of a capacitor in VASP, 3 runs (234 to 237 atoms): 1,859 to 2,730 s each on 32 vCPUs (AMD EPYC, Intel Xeon).", "r²SCAN+rVV10 band edges and Berry phase of a crystal that repeats the film's middle in VASP, 3 runs (12 atoms): 71 to 76 s each on 32 vCPUs (Intel Xeon)."]}